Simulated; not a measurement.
{"formula": "AcPd2F8", "space_group": "Immm", "property": "optical response and colour of a metal", "method": {"name": "r²SCAN", "program": "dft", "known_error": "In our tests on 21 metals, its reflectance near 633 nm missed the measured one by 4 percentage points in the median, but by 19 to 28 in copper, TiN and AuAl₂, and in an earlier test by 38 in VN."}, "notes": ["The spectrum is that of independent particles, without local fields or spin–orbit coupling. The free electrons' damping isn't calculated, but taken as 0.1 eV. The transitions between bands are smeared by 0.1 eV, and their lifetimes, which would smooth peaks and dips, are left out.", "A reflectance is a flat surface's at normal incidence, and the colour is that of its mirror reflection in daylight. They and ε are means over polarisations. The film is free-standing and has that mean ε, and the sunlight is AM1.5G. The sphere is far smaller than the wavelength, and a value for a range is a mean over photon energy. The dip is the lowest clear local minimum from 390 to 750 nm, and its place is only rough.", "The lowest plasmon is taken as the first energy at which ε₁ rises through zero with an ε₂ under 2, or under 5 if that zero is sharp. The strongest peak of energy loss can lie far higher."], "caution": "Some of these results are doubtful; see the notes after them.", "values": {"unscreened_plasma_energy_of_free_electrons_eV": 2.48, "least_unscreened_plasma_energy_over_polarisations_eV": 0.33, "polarisation_of_plasmon_and_onset": "along a", "lowest_plasmon_eV": 2.34, "interband_onset_eV": 0.98, "width_of_clear_window_above_plasmon_eV": 0.04, "reflectance_percent": {"450 nm": 29, "550 nm": 26, "633 nm": 41, "650 nm": 39}, "permittivity_at_633_nm": {"ε1": 3.0, "ε2": 0.3}, "dip_in_reflectance": {"wavelength_nm": 510, "reflectance_percent": 20}, "interband_ε2": {"0.5 eV": 0.34, "0.75 eV": 0.97, "1 eV": 1.3, "1.25 eV": 2.2, "1.5 eV": 0.82, "2 eV": 0.24, "3 eV": 0.94, "5 eV": 2.4}, "colour_CIELAB": {"L*": 62, "a*": 20, "b*": 3, "C*": 21}, "sunlight_absorbed_by_an_opaque_piece_percent": 67, "daylight_through_a_10_nm_film_percent": 81, "width_of_hyperbolic_range_eV": 1.93, "absorption_of_a_small_sphere_in_water_um2_per_um3": {"400 to 700 nm": 23, "700 to 1350 nm": 9.5}, "mean_interband_ε2_from_800_to_2500_nm": 1.3}, "structure": {"cell": {"a": 4.106, "b": 8.086, "c": 9.743}, "sites": [["Pd", "4i", 0, 0, 0.3689], ["Ac", "2b", 0, 0.5, 0.5], ["F", "4i", 0, 0, 0.1436], ["F", "4j", 0.5, 0, 0.3568], ["F", "8l", 0, 0.2386, 0.3636]], "relaxed_in": "r²SCAN", "starting_structure": "a calculated one from the Alexandria database"}, "ground_state": {"method": "r²SCAN", "program": "dft", "energy_above_hull_meV_per_atom": 84, "magnetic_order": "none"}, "notes_on_the_results": {"notes": ["The free electrons' plasma energy is 2.48 eV (4.3 along a, 0.4 along b and 0.3 along c). The plasmon is given for light polarised along a, where the crystal conducts best. With the transitions between bands, the lowest plasmon lies at 2.34 eV, where that polarisation's ε₁ rises through zero and ε₂, with the free electrons' part, is 0.97. By axis, the lowest plasmons are: 2.34 eV along a, 7.02 eV (a zero at 0.18 eV is too damped) along b and 4.06 eV along c.", "Up to 8 eV, the mean ε₂ of the transitions between bands has local peaks of 2.5 at 1.2 eV, 9.3 at 2.7 eV, 1.9 at 3.3 eV and 2.6 at 5.9 eV. For light polarised along a, the ε₂ of the transitions between bands first reaches 1 at 0.98 eV. It stays under 1 from the plasmon up to 2.38 eV, which is a clear window of 0.04 eV, less than the transitions are smeared by.", "At 633 nm, by axis, ε is −3.1 + 0.44i along a, 4.0 + 0.21i along b and 8.2 + 0.25i along c. Depending on the polarisation, it reflects 89% along a, 11% along b and 23% along c, a contrast of 78 points.", "Between 0.5 and 5 eV, a small sphere of it in water absorbs with its most prominent peak at 1.94 eV, where its cross-section for each volume is 121 μm² per μm³ and ε is −3.4 + 0.54i for the polarisation that absorbs most. The sphere's plasmon needs ε₁ near −3.5 and a small ε₂.", "From 0.3 eV, the lowest energy that is looked at, to 2.23 eV the crystal is hyperbolic: ε₁ is negative for one polarisation and positive for another, and in both larger in size than ε₂. The loss matters least at 2.00 eV, where ε is −2.6 + 0.33i along a, 4.0 + 0.21i along b and 8.8 + 0.40i along c. Its upper end is set by the negative ε₁, and just beyond it ε is −0.46 + 0.54i along a. The next widest such range is from 3.62 to 3.93 eV.", "Its free electrons move almost only along one direction. Such a metal often opens a gap by a Peierls distortion, which needs a larger cell or less symmetry than the relaxation allows.", "Along the direction that has next to no free electrons, ε₁ is negative near 3.0 eV, just above a strong transition between bands. Local fields would move that resonance up, and its lifetime, which the smearing here gives no far tail, would weaken it. So a contrast, a colour or a hyperbolic range that rests on it is unreliable.", "The remaining notes are on the crystal's structure and ground state.", "The crystal's relaxation began in space group P-1 with 11 atoms in the primitive cell, and ended within 0.03 Å of the higher symmetry of space group Immm.", "In our runs, under 1% of the halogen-rich crystals that began from a measured structure were metals without moments. So the real crystal may distort, split its valences or take moments, and have a gap, though HSE06 seldom opened one in such a metal's own structure."]}, "run_times": {"this_property": ["r²SCAN single point with independent-particle optics (11 atoms, 432 k-points, 72 empty bands, k·p interpolation between the k-points): 71 min on 4 vCPUs (Intel Xeon)."]}}